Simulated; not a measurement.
{"material": "amorphous Si₅₄Sr₃₁Ti₈Ta₇ oxide", "family": "silicate, aluminate and oxynitride glasses", "design": {"Al": 0, "Mg": 0, "Sr": 31, "La": 0, "Y": 0, "Sc": 0, "Ta": 7, "Ti": 8, "nitrogen": 0}, "nominal_atomic_percent": {"Si": 19.82, "Sr": 11.38, "Ti": 2.94, "Ta": 2.57, "O": 63.3}, "method": "A learned potential (a NEP fitted to r²SCAN) cooled 16 melts of about 399 atoms from 3701 K at 7 K/ps in LAMMPS. Anions were kept from pairing in the melts, and any percentage of N in the name is of the anions. The densities and neighbours are the potential's, at 300 K, over the 16 that stayed amorphous. The mean coordination counts the anions around a cation, which lie within 2.1 Å of Si, 3.3 Å of Sr, 2.6 Å of Ta and 2.55 Å of Ti. The neighbours are counted in the same way. The rest are means over small cells, which the potential quenched faster. r²SCAN in the DFT code relaxed the atoms without spin, in a cell whose volume the potential had set, and HSE06 was run on the result. A gap lies between a cell's highest filled and lowest empty levels at Γ, so tail and defect states count. The formation energy is from the elements' crystals and O₂ and N₂ molecules, with no correction. The quench is many orders of magnitude faster than any real melt's, and the glass has no hydrogen or pores, so a deposited film may be denser or lighter. This composition may crystallise or unmix when it is really melted.", "check_against_measurements": {"summary": "This method's density was compared with 56 measurements on bulk silicate, aluminate and oxynitride glasses, of which 23 were new after the potential's last refit. It was 4% low on average and 11% low at worst, in the only glass with Ta, and a change between two glasses was off by 3.7% (root mean square). Only one glass had Ti, and every one with nitrogen also had Mg, Sr, Sc, Y or La. The number density is the same quantity over the known mean mass, so it has the same errors. No deposited film was compared, and nor was any gap, formation energy or coordination number.", "properties": {"density": {"bar": "met", "least_change_taken_as_resolved": "8%"}, "number density": {"bar": "met", "least_change_taken_as_resolved": "8%"}}}, "density_g_per_cm3": {"mean": 3.545, "standard_error": 0.016}, "atoms_per_nm3": {"mean": 67.315, "standard_error": 0.272}, "mean_coordination": {"mean": 5.126, "standard_error": 0.017}, "formation_energy_ev_per_atom": {"mean": -3.09, "standard_error": 0.002}, "r2scan_gap_ev": {"mean": 3.418, "standard_error": 0.084}, "hse06_gap_ev": {"mean": 4.772, "standard_error": 0.094}, "each_glass_density_g_per_cm3": [3.633, 3.533, 3.448, 3.451, 3.486, 3.514, 3.625, 3.526, 3.524, 3.639, 3.525, 3.645, 3.583, 3.558, 3.49, 3.535], "neighbours": {"Si": {"O": {"number": 4.006, "distance_angstrom": 1.634}}, "Sr": {"O": {"number": 7.003, "distance_angstrom": 2.68}}, "Ta": {"O": {"number": 5.61, "distance_angstrom": 1.993}}, "Ti": {"O": {"number": 4.995, "distance_angstrom": 1.931}}}, "small_cells": {"asked": 6, "relaxed": 6, "with_hse06": 6, "whose_relaxation_ended_early": 0, "with_crystalline_order": 0}, "run_times": ["a learned potential's quench at 7 K/ps in LAMMPS, 4 melts to a run, 4 runs (398 to 400 atoms): 2,957 to 3,375 s each on 4 vCPUs (AMD EPYC).", "a learned potential's quench of 6 small cells in LAMMPS (79 atoms): 182 s on 4 vCPUs (AMD EPYC).", "r²SCAN relaxation, 6 runs (79 to 82 atoms): 48 to 111 s each on 16 vCPUs (AMD EPYC, Intel Xeon).", "r²SCAN single point, 6 runs (79 to 82 atoms): 6 to 14 s each on 16 vCPUs (AMD EPYC, Intel Xeon).", "HSE06 single point, 6 runs (79 to 82 atoms): 13 to 31 s each on 16 vCPUs (AMD EPYC, Intel Xeon)."]}